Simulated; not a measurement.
{"formula": "La6Mg5Sb", "space_group": "Cmmm", "property": "Bader charges", "method": {"name": "r²SCAN, with Bader's analysis of the density", "program": "our DFT code", "known_error": "In our tests on over 100 crystals, our DFT code's and VASP's mean charges of an element differed by 0.01 e in the median, and by about 0.3 e at most, in perchlorates, where our DFT code's match a calculation with all the electrons."}, "notes": ["Sites are numbered by element in the order of the structure's list, and are given only where an element's atoms differ by 0.05 e or more.", "A Bader charge is not an oxidation state: in a salt it's usually smaller, and in an alloy it also counts how the atoms share the space.", "Our own script averages the atoms' charges, and gives any maximum of the density on a bond between two like atoms of a non-metal or metalloid to those atoms.", "Electrons between the atoms, as in an electride, count as an atom's unless the density has a maximum there.", "The values leave out spin–orbit coupling."], "values": {"mean_charges_e": {"La": 0.79, "Mg": -0.57, "Sb": -1.89}, "charges_of_unlike_sites_e": {"La1": 0.88, "La2": 0.74, "Mg1": -0.55, "Mg2": -0.62, "Mg3": -0.52}, "mean_basin_volumes_Å3": {"La": 31.0, "Mg": 29.1, "Sb": 43.2}}, "structure": {"cell": {"a": 5.64, "b": 17.021, "c": 7.806}, "sites": [["La", "4k", 0, 0, 0.2578], ["La", "8n", 0, 0.3362, 0.2462], ["Mg", "2b", 0.5, 0, 0], ["Mg", "4i", 0, 0.165, 0], ["Mg", "4j", 0, 0.1783, 0.5], ["Sb", "2c", 0.5, 0, 0.5]], "relaxed_in": "r²SCAN", "starting_structure": "a calculated one from the Alexandria database"}, "ground_state": {"method": "r²SCAN", "program": "our DFT code", "energy_above_hull_meV_per_atom": 55, "magnetic_order": "none"}, "run_times": {"this_property": ["Our DFT code, r²SCAN single point with Bader charges (12 atoms, 240 k-points): 19 s on 16 vCPUs (AMD EPYC)."]}}